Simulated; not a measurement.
{"formula": "BaCaCu2P2", "space_group": "P-3m1", "property": "optical response and colour of a metal", "method": {"name": "r²SCAN", "program": "dft", "known_error": "In our tests on 21 metals, its reflectance near 633 nm missed the measured one by 4 percentage points in the median, but by 19 to 28 in copper, TiN and AuAl₂, and in an earlier test by 38 in VN."}, "notes": ["The spectrum is that of independent particles, without local fields or spin–orbit coupling. The free electrons' damping isn't calculated, but taken as 0.1 eV. The transitions between bands are smeared by 0.1 eV, and their lifetimes, which would smooth peaks and dips, are left out.", "A reflectance is a flat surface's at normal incidence, and the colour is that of its mirror reflection in daylight. They and ε are means over polarisations. The film is free-standing and has that mean ε, and the sunlight is AM1.5G. The sphere is far smaller than the wavelength, and a value for a range is a mean over photon energy.", "r²SCAN puts the filled d bands of Cu too high, so any transitions from them begin too low, in a true metal by some tenths of an eV."], "caution": "Some of these results are doubtful; see the notes after them.", "values": {"unscreened_plasma_energy_of_free_electrons_eV": null, "polarisation_of_plasmon_and_onset": "none, as they are those of the mean ε", "lowest_plasmon_eV": null, "interband_onset_eV": null, "reflectance_percent": {"450 nm": 41, "550 nm": 40, "633 nm": 38, "650 nm": 38}, "permittivity_at_633_nm": {"ε1": 13, "ε2": 8.9}, "interband_ε2": {"0.5 eV": 0.42, "0.75 eV": 0.28, "1 eV": 0.31, "1.25 eV": 2.6, "1.5 eV": 4.5, "2 eV": 8.6, "3 eV": 13, "5 eV": 6.4}, "colour_CIELAB": {"L*": 69, "a*": -3, "b*": -3, "C*": 4}, "sunlight_absorbed_by_an_opaque_piece_percent": 64, "daylight_through_a_10_nm_film_percent": 34, "width_of_hyperbolic_range_eV": 0.19, "absorption_of_a_small_sphere_in_water_um2_per_um3": {"400 to 700 nm": 9.9, "700 to 1350 nm": 1.5}, "mean_interband_ε2_from_800_to_2500_nm": 1.5}, "structure": {"cell": {"a": 4.097, "c": 8.537}, "sites": [["Ba", "1a", 0, 0, 0], ["Ca", "1b", 0, 0, 0.5], ["Cu", "2d", "1/3", "2/3", 0.2768], ["P", "2d", "1/3", "2/3", 0.7261]], "relaxed_in": "r²SCAN", "starting_structure": "a calculated one from the Open Quantum Materials Database"}, "ground_state": {"method": "r²SCAN", "program": "dft", "energy_above_hull_meV_per_atom": 5, "magnetic_order": "none"}, "notes_on_the_results": {"notes": ["In this method it is a semimetal, whose few free carriers depend on how the Fermi level is smeared. Their plasma energy comes out about 1.5 eV (1.8 across c and 0.6 along c), which is too rough to count as a value, and the plasmon gets none either.", "Up to 8 eV, the mean ε₂ of the transitions between bands has local peaks of 15 at 2.6 eV, 9.9 at 4.4 eV and 7.1 at 6.5 eV. It is already over 1 at 0.3 eV, the lowest energy that is looked at, so no onset is given. But it falls under 1 higher up. Counting only energies below 5 eV, it stays there longest from 0.45 eV, and that stretch ends at 1.11 eV.", "At 633 nm, depending on the polarisation, it reflects 39% across c and 36% along c, a contrast of 2 points by the unrounded values.", "Between 0.5 and 5 eV, a small sphere of it in water absorbs with its most prominent peak at 0.50 eV, where its cross-section for each volume is 12 μm² per μm³ and ε is −2.8 + 2.9i for the polarisation that absorbs most. By 5 eV that cross-section has risen further, to 57. The sphere's plasmon needs ε₁ near −3.5 and a small ε₂.", "From 0.3 eV, the lowest energy that is looked at, to 0.49 eV the crystal is hyperbolic: ε₁ is negative for one polarisation and positive for another, and in both larger in size than ε₂. The loss matters least at 0.40 eV, where ε is −12 + 7.5i across c and 8.2 + 1.1i along c. Its upper end is set by the negative ε₁, and just beyond it ε is −2.8 + 2.9i across c."]}, "run_times": {"this_property": ["r²SCAN single point with independent-particle optics (6 atoms, 540 k-points, 81 bands, k·p interpolation between the k-points): 42 s on 4 vCPUs (AMD EPYC)."]}}